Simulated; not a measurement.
{"formula": "USi3", "space_group": "Pm-3m", "property": "relaxed structure and ground state", "method": {"name": "rev-vdW-DF2", "program": "VASP 6.6.1", "in_general": "The crystal is relaxed with density functional theory in VASP, a plane-wave PAW code, using rev-vdW-DF2, a nonlocal van der Waals functional, with spin. DFT starts from a learned potential's guess (PET-MAD or PET-OMat) where that lies near the starting structure, and from the starting structure too where the guess goes far. A few collinear magnetic orders are tried wherever a moment survives, and the relaxation keeps the starting symmetry unless such an order lowers it. All this is at 0 K, for perfectly ordered crystals, without zero-point energy, spin–orbit coupling or a Hubbard U. VASP gives the energies, forces and stresses, and our own optimiser moves the atoms and the cell, with the stress corrected for the finite cutoff.", "caveats": ["Spin–orbit coupling, which is left out, splits the 5f bands of uranium, and DFT can miss strong correlation in them, so the real states at the Fermi level may be quite different."]}, "notes": ["Uranium has no stable isotope, so this crystal is radioactive."], "structure": {"cell": {"a": 4.024}, "sites": [["U", "1a", 0, 0, 0], ["Si", "3c", 0, 0.5, 0.5]], "relaxed_in": "rev-vdW-DF2", "starting_structure": "a measured one from the Crystallography Open Database", "before_relaxation": {"space_group": "Pm-3m", "cell": {"a": 4.036}, "sites": [["U", "1a", 0, 0, 0], ["Si", "3c", 0, 0.5, 0.5]]}}, "values": {"volume_Å3_per_atom": 16.29, "density_g_per_cm3": 8.21, "formation_energy_eV_per_atom": -0.36, "band_gap_eV": 0.0, "magnetic_order": "none"}, "measured": ["Measured at an unlisted temperature: a = 4.036 Å (Fiz.-Khim. Splavov Tugoplavkikh Soedin. Toriem Uranom, page 123, 1972; COD 1539619). The relaxed volume is 0.9% smaller."], "notes_on_the_results": {"notes": ["Relaxed USi₃: space group Pm-3m, 4 atoms in the primitive cell, 16.29 Å³ per atom, 8.21 g/cm³", "Neighbours: U has 12 Si at 2.85 Å [cuboctahedron]. Si has 4 U at 2.85 Å and 8 Si at 2.85 Å [cuboctahedron].", "Formation energy: −0.360 eV per atom, from α-U (space group Cmcm) and Si (space group Fd-3m).", "Magnetism: no moments survive from a start with parallel spins.", "Band gap (rev-vdW-DF2): none, so it is a metal. The density of states at the Fermi level, averaged over about 0.1 eV, is 0.83 per eV per atom. Spin–orbit coupling, which is left out, splits the 5f bands of uranium, and DFT can miss strong correlation in them, so the real states at the Fermi level may be quite different."]}, "run_times": {"this_calculation": ["VASP, rev-vdW-DF2 single point (4 atoms, 5×5×5 k-mesh, spin-polarised, light settings): 23 s on 16 vCPUs (AMD EPYC).", "The learned potential PET-OMat, finite-difference Hessian to precondition DFT's relaxation, 2 runs (4 atoms): 6 to 8 s each on 4 vCPUs (Intel Xeon).", "VASP, rev-vdW-DF2 relaxation, 2 runs (4 atoms, 3 steps): 51 s (13×13×13 k-mesh) and 92 s (500 k-points) on 16 vCPUs (AMD EPYC).", "VASP, rev-vdW-DF2 single point with band energies (4 atoms, 686 k-points, bands at 78 k-points): 21 s on 16 vCPUs (AMD EPYC).", "Together these used 51 vCPU-minutes."]}}